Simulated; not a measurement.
{"formula": "BaC2O4·2H2O", "space_group": "P2_1/c", "property": "orbital make-up of the electronic states", "method": {"name": "r²SCAN+rVV10, with Löwdin's projections of the states", "program": "our DFT code", "known_error": "In our tests on 61 crystals, our DFT code and VASP agreed within 0.05 eV on a centre and 1 point on a share nine times in ten, but another choice of orbitals often changes a share by 10 to 60% of itself, and typically moves a centre by 0.1 eV, or by 0.3 for an early metal's d and 0.7 for a metal's p."}, "notes": ["Our DFT code projects the states on free atoms' orbitals, made orthogonal by Löwdin's method, and our own script averages over energy, so counts and shares are approximate.", "A shell's centre is the mean energy of the middle 80% of its filled states, over all its element's atoms, and its marks are the means around their 10% and 90% points. Its count includes its share of the bonds, so a formally empty shell has one too.", "Energies are from the valence-band top, and states are counted down to −12 eV, or −17 for Ba 5p. A shell may have gaps between its marks, so its centre is a mean and needn't be a level. Weight in a distant band can pull a mark far out, and the centre too.", "The shares of the highest filled and the lowest empty state are means over any states that are degenerate with them. Those within 0.3 eV can differ, since a flatter band nearby can outweigh that state.", "The rest of the states lies in shells that aren't named, such as most elements' outer s, or in no orbital, as between the atoms. Most metals' empty p shells aren't projected on, so their neighbours' counts and shares take in part of that weight.", "The empty d shell of Ba is projected on for the shares, and not for the counts.", "The d shell of Ba is wide enough to take in part of the neighbours' states, so its weight in the filled states can be too high.", "These states are calculated without spin–orbit coupling, which would split Ba 5p.", "The remaining notes are on the crystal's structure and ground state.", "The gap in r²SCAN+rVV10 is typically 20 to 30% too narrow, by our tests."], "caution": "Some of these results are doubtful; see the notes after them.", "structure": {"cell": {"a": 7.394, "b": 11.011, "c": 6.994, "beta": 105.9}, "sites": [["Ba", "4e", 0.1941, 0.0093, 0.2888], ["H", "4e", 0.2522, 0.2175, 0.9022], ["H", "4e", 0.3632, 0.5227, 0.2747], ["H", "4e", 0.4058, 0.1109, 0.7366], ["H", "4e", 0.4643, 0.242, 0.4653], ["C", "4e", 0.0378, 0.7469, 0.4894], ["C", "4e", 0.2086, 0.6994, 0.4206], ["O", "4e", 0.0125, 0.6412, 0.9954], ["O", "4e", 0.0615, 0.1652, 0.9622], ["O", "4e", 0.2296, 0.5862, 0.4241], ["O", "4e", 0.3107, 0.7237, 0.8687], ["O", "4e", 0.353, 0.2524, 0.8508], ["O", "4e", 0.4199, 0.028, 0.6902]], "relaxed_in": "r²SCAN+rVV10", "starting_structure": "a calculated one from the Materials Project"}, "values": {"filled_shells": {"Ba 5p": {"electrons_per_atom": 6.0, "centre_eV": -10.1, "lower_mark_eV": -10.4, "upper_mark_eV": -8.6}, "H 1s": {"electrons_per_atom": 0.4, "centre_eV": -6.66, "lower_mark_eV": -7.5, "upper_mark_eV": -3.8}, "C 2p": {"electrons_per_atom": 1.9, "centre_eV": -6.14, "lower_mark_eV": -10.4, "upper_mark_eV": -2.6}, "O 2p": {"electrons_per_atom": 4.9, "centre_eV": -3.19, "lower_mark_eV": -7.0, "upper_mark_eV": -0.6}}, "shares_within_0.3_eV_of_the_valence_band_top_percent": {"O 2p": 86, "C 2p": 6, "Ba 5d": 1, "H 1s": 1, "the rest": 6}, "shares_within_0.3_eV_of_the_conduction_band_bottom_percent": {"C 2p": 47, "O 2p": 45, "Ba 5d": 3, "H 1s": 1, "the rest": 5}, "shares_of_the_highest_filled_state_percent": {"O 2p": 80, "C 2p": 10, "H 1s": 1, "the rest": 8}, "shares_of_the_lowest_empty_state_percent": {"C 2p": 46, "O 2p": 44, "Ba 5d": 5, "H 1s": 1, "the rest": 5}}, "ground_state": {"method": "r²SCAN+rVV10", "program": "our DFT code", "energy_above_hull_meV_per_atom": 29, "magnetic_order": "none"}, "notes_on_the_results": {"notes": ["What a shell has below the lowest energy that is counted, as in the 2s bands of N, O and F, is left out, so its count can be short. That limit may run through a band here, so the marks and centres of C 2p may depend on it.", "The highest energy at which Ba 5p holds most of the states is −9.89 eV, and the next band begins 2.20 eV above that."]}, "run_times": {"this_property": ["Our DFT code, r²SCAN+rVV10 single point with density of states, 2 runs (52 atoms, 48 k-points, 360-point k-mesh for the density of states): 1.9 to 2.0 min each on 16 vCPUs (AMD EPYC).", "Of these, the runs added for the analysis of the shells (methods run: r²SCAN+rVV10) used 33 vCPU-minutes.", "Of these, the runs added for the analysis of the band edges (methods run: r²SCAN+rVV10) used 30 vCPU-minutes.", "A calculation may also rest on runs that weren't added for it."]}}